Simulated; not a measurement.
{"formula": "Ag5Au12Ga2", "space_group": "C2/m", "property": "Mössbauer parameters", "of": {"nucleus": "197Au"}, "method": {"name": "r²SCAN", "program": "dft", "known_error": "Those of linear gold(I) were 11 to 38% too small, and those of square-planar gold(III) up to 1.9 mm/s off, most of all where the measured one is near zero."}, "notes": ["Spin–orbit coupling is left out, which can move the gradients at and beside Au. In our tests it moved some heavy elements' by next to nothing, and Bi's in Bi₂Se₃ by over half.", "Where the asymmetry is near 1, the signs and Vzz's axis say little."], "caution": "Some of these results are doubtful; see the notes after them.", "structure": {"cell": {"a": 13.368, "b": 9.151, "c": 5.523, "beta": 97.01}, "sites": [["Ag", "2a", 0, 0, 0], ["Ag", "4i", 0.2237, 0, 0.0385], ["Ag", "4i", 0.3143, 0, 0.586], ["Au", "4i", 0.103, 0, 0.4729], ["Au", "4i", 0.4549, 0, 0.2322], ["Au", "8j", 0.0998, 0.2656, 0.1283], ["Au", "8j", 0.1916, 0.2484, 0.708], ["Ga", "4h", 0, 0.2538, 0.5]], "relaxed_in": "r²SCAN", "starting_structure": "a calculated one from the Alexandria database"}, "values": {"sites": {"Au1": {"isomer_shift_mm_per_s": null, "quadrupole_splitting_mm_per_s": 1.15, "Vzz_1e21_V_per_m2": 10.7, "asymmetry": 0.3, "Vzz_axis": "at 75° to its shortest bond (to Ga)"}, "Au2": {"isomer_shift_mm_per_s": null, "quadrupole_splitting_mm_per_s": 0.61, "Vzz_1e21_V_per_m2": 5.55, "asymmetry": 0.46, "Vzz_axis": "at 59° to its shortest bond (to Ga)"}, "Au3": {"isomer_shift_mm_per_s": null, "quadrupole_splitting_mm_per_s": 0.73, "Vzz_1e21_V_per_m2": 6.0, "asymmetry": 0.96, "Vzz_axis": "towards a neighbouring Ag"}, "Au4": {"isomer_shift_mm_per_s": null, "quadrupole_splitting_mm_per_s": -0.5, "Vzz_1e21_V_per_m2": -4.67, "asymmetry": 0.28, "Vzz_axis": "at 84° to its shortest bond (to Ga)"}}}, "ground_state": {"method": "r²SCAN", "program": "dft", "energy_above_hull_meV_per_atom": 34, "magnetic_order": "none"}, "notes_on_the_results": {"notes": ["The parameters are for atoms at rest. Velocities are for the γ ray of 77.3 keV. The splitting has the sign of eQVzz, for the ground level's tabulated quadrupole moment Q of +547 mb (Stone, IAEA, INDC(NDS)-0833, 2021). A site's number counts its element's sites in the structure's order.", "At Au1 the isomer shift comes out as +0.90 mm/s.", "At Au2 the isomer shift comes out as +0.08 mm/s.", "At Au3 the isomer shift comes out as +0.94 mm/s.", "At Au4 the isomer shift comes out as +0.96 mm/s.", "At Au4, a coarser mesh of k-points changes the quadrupole splitting by 0.04 mm/s.", "By Löwdin's projections in the DFT code, Au1's d orbitals hold 9.73 electrons, and dxy + dx²−y² − (dxz + dyz)/2 − dz² is −0.05, with z along the axis of Vzz; Au2's d orbitals hold 9.74 electrons, and dxy + dx²−y² − (dxz + dyz)/2 − dz² is −0.02, with z along the axis of Vzz; Au3's d orbitals hold 9.74 electrons, and dxy + dx²−y² − (dxz + dyz)/2 − dz² is −0.04, with z along the axis of Vzz. These counts move charge from anions to cations, so they compare only between sites with like neighbours, and to about 0.03 electron. A positive imbalance makes Vzz more positive, but uneven p orbitals, which aren't counted, often outweigh it.", "The isomer shift is against a source in Pt, from the density at the nucleus by a straight line that is fitted to the measured shifts of 12 sites. It misses those by nearly a fifth of their range, so the shift isn't given as a value."]}, "run_times": {"this_property": ["r²SCAN single point with electric field gradients (19 atoms, 588 k-points): 42 s on 16 vCPUs (Intel Xeon).", "r²SCAN single point with electric field gradients on a coarser k-mesh as a check (19 atoms, 288 k-points): 28 s on 16 vCPUs (Intel Xeon).", "r²SCAN single point (19 atoms, 288 k-points): 1.7 min on 16 vCPUs (Intel Xeon).", "Together these used 46 vCPU-minutes."]}}